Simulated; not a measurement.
{"formula": "YScAgAu", "space_group": "F-43m", "property": "orbital make-up of the electronic states", "method": {"name": "r²SCAN, with Löwdin's projections of the states", "program": "our DFT code", "known_error": "In our tests on 61 crystals, our DFT code and VASP agreed within 0.05 eV on a centre and 1 point on a share nine times in ten, but another choice of orbitals often changes a share by 10 to 60% of itself, and typically moves a centre by 0.1 eV, or by 0.3 for an early metal's d and 0.7 for a metal's p."}, "notes": ["Our DFT code projects the states on free atoms' orbitals, made orthogonal by Löwdin's method, and our own script averages over energy, so counts and shares are approximate.", "A shell's centre is the mean energy of the middle 80% of its filled states, over all its element's atoms, and its marks are the means around their 10% and 90% points. Its count includes its share of the bonds, so a formally empty shell has one too.", "Energies are from the Fermi level, and states are counted down to −12 eV, or −17 for Y 4d and Sc 3d. A shell may have gaps between its marks, so its centre is a mean and needn't be a level. Weight in a distant band can pull a mark far out, and the centre too.", "Densities of states are of both spins, and are converged to about 5%, except beside narrow peaks and in dips. Those at the Fermi level are averaged over about 0.1 eV, so beside a steep edge they take in its tail.", "The rest of the states lies in shells that aren't named, such as most elements' outer s, or in no orbital, as between the atoms. Most metals' empty p shells aren't projected on, so their neighbours' counts and shares take in part of that weight.", "The d shells of Y and Sc are wide enough to take in part of the neighbours' states, so their weight in the filled states and at the Fermi level can be too high.", "These states are calculated without spin–orbit coupling, which would split Au 5d."], "structure": {"cell": {"a": 7.009}, "sites": [["Y", "4a", 0, 0, 0], ["Sc", "4b", 0.5, 0.5, 0.5], ["Ag", "4c", 0.25, 0.25, 0.25], ["Au", "4d", 0.75, 0.75, 0.75]], "relaxed_in": "r²SCAN", "starting_structure": "a calculated one from the Open Quantum Materials Database"}, "values": {"filled_shells": {"Y 4d": {"electrons_per_atom": 2.3, "centre_eV": -2.41, "lower_mark_eV": -5.7, "upper_mark_eV": -0.3}, "Sc 3d": {"electrons_per_atom": 1.8, "centre_eV": -1.9, "lower_mark_eV": -5.4, "upper_mark_eV": -0.2}, "Ag 4d": {"electrons_per_atom": 9.7, "centre_eV": -5.35, "lower_mark_eV": -5.8, "upper_mark_eV": -4.5}, "Au 5d": {"electrons_per_atom": 9.6, "centre_eV": -5.07, "lower_mark_eV": -5.7, "upper_mark_eV": -4.3}}, "states_at_the_fermi_level_per_eV_per_atom": 0.62, "mean_states_per_eV_per_atom_in_ranges_from_the_fermi_level": {"−1.5 to 0 eV": 0.58, "−0.3 to 0 eV": 0.59, "0 to 0.3 eV": 0.67, "0 to 1.5 eV": 1.13}, "shares_at_the_fermi_level_percent": {"Sc 3d": 35, "Y 4d": 29, "Au 5d": 3, "Ag 4d": 2, "the rest": 31}, "states_at_the_fermi_level_per_eV_per_atom_of_its_element": {"Y 4d": 0.71, "Sc 3d": 0.86, "Ag 4d": 0.058, "Au 5d": 0.084}}, "ground_state": {"method": "r²SCAN", "program": "our DFT code", "energy_above_hull_meV_per_atom": 45, "magnetic_order": "none"}, "notes_on_the_results": {"notes": ["Within 1.5 eV of the Fermi level the density of states, per eV and atom and averaged over about 0.1 eV, is highest (2.16) at +0.70 eV. It stays above half of that from +0.48 to +0.83 eV. Within 1.5 eV of the Fermi level it is lowest (0.27) at the lower end of that range."]}, "run_times": {"this_property": ["Our DFT code, r²SCAN single point with density of states (4 atoms, 9×9×9 k-mesh, 16×16×16 k-mesh for the density of states): 16 s on 4 vCPUs (AMD EPYC)."]}}